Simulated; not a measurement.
{"formula": "Ca2MnRhO6", "space_group": "P2_1/m", "property": "phonon spectrum", "method": {"name": "harmonic phonons by finite displacements in r²SCAN+U", "program": "The DFT code for the forces and phonopy 4.13 for the interpolation, with our own scripts for the force constants and sums", "known_error": "In our tests on crystals that r²SCAN makes magnetic metals, the highest optical frequency at Γ, without any longitudinal shift, was typically 4% from the measured one and at worst 19% (12 crystals), but it gave a stable ferromagnet (hcp Co) a large imaginary mode in two programs."}, "notes": ["The force constants are from frozen waves at 8 distinct wavevectors, on a superlattice that is at least 10 Å across.", "The electrons are smeared by 0.15 eV, which weakens any anomaly that comes from the Fermi surface.", "The sums over the modes are given whether or not the crystal survives to each temperature, and leave out anharmonicity, thermal expansion, the electrons' part and the spins' part.", "The forces are those of its calculated ferrimagnetic order at 0 K.", "The k-points can move a metal's low modes far: in our tests a denser mesh raised one by half in one metal, and made a large imaginary one real in another.", "An instability that the Fermi surface causes between the calculated wavevectors could be missed, as could a weak one to a uniform strain.", "The Debye temperature is that of a Debye spectrum with the same mean frequency, and can lie far from the usual one, which rests on the sound waves.", "The dispersion's lines are in the reciprocal axes of the conventional cell, and run from Γ up to the wave that doubles the primitive cell. A point with * is interpolated, which is least sure for the lowest branches, and can make a real mode imaginary.", "Wavevectors q are in the reciprocal axes of the conventional cell.", "The remaining notes are on the crystal's structure and ground state.", "r²SCAN+U can choose the wrong magnetic order, or give one to a crystal that really has none."], "caution": "Some of these results are doubtful; see the notes after them.", "values": {"has_imaginary_modes": false, "highest_frequency_cm-1": 638, "optical_frequencies_at_gamma_cm-1": [128, 157, 161, 170, 173, 178, 179, 185, 195, 200, 213, 221, 223, 223, 228, 234, 242, 253, 259, 261, 265, 276, 287, 287, 301, 312, 315, 335, 336, 351, 356, 361, 375, 386, 394, 418, 429, 440, 443, 449, 458, 462, 475, 475, 485, 493, 510, 510, 513, 533, 533, 546, 559, 593, 617, 626, 638], "frequencies_at_zone_boundary_cm-1": {"q = (0, 1/2, 0)": [84, 84, 95, 95, 151, 151, 163, 163, 186, 186, 199, 199, 206, 206, 207, 207, 228, 228, 241, 241, 256, 256, 268, 268, 275, 275, 296, 296, 324, 324, 336, 336, 349, 349, 371, 371, 386, 386, 432, 432, 443, 443, 445, 445, 465, 465, 473, 473, 508, 508, 520, 520, 531, 531, 544, 544, 620, 620, 633, 633], "q = (1/2, 0, 1/2)": [107, 112, 127, 144, 148, 154, 165, 166, 170, 174, 177, 178, 182, 187, 200, 200, 205, 207, 228, 245, 248, 253, 255, 259, 265, 285, 304, 310, 311, 333, 346, 346, 357, 364, 370, 391, 397, 402, 406, 411, 425, 449, 456, 464, 475, 479, 484, 484, 494, 505, 506, 512, 529, 530, 534, 564, 606, 607, 617, 625], "q = (1/2, 0, 0)": [112, 115, 116, 118, 138, 141, 153, 157, 162, 172, 190, 192, 205, 208, 216, 224, 228, 236, 241, 253, 255, 256, 262, 266, 283, 290, 290, 304, 305, 307, 308, 318, 353, 363, 372, 378, 392, 412, 422, 422, 424, 425, 435, 442, 458, 473, 477, 493, 495, 508, 515, 529, 536, 539, 558, 559, 606, 610, 615, 630], "q = (0, 0, 1/2)": [112, 116, 124, 128, 135, 139, 152, 165, 171, 173, 177, 182, 197, 203, 211, 220, 229, 236, 239, 244, 246, 251, 270, 278, 279, 283, 298, 306, 321, 324, 331, 333, 355, 366, 373, 379, 392, 413, 416, 422, 433, 437, 440, 442, 456, 459, 473, 480, 488, 489, 511, 519, 530, 544, 548, 562, 600, 609, 615, 626], "q = (1/2, 1/2, 0)": [114, 114, 131, 131, 141, 141, 160, 160, 169, 169, 173, 173, 218, 218, 232, 232, 238, 238, 244, 244, 264, 264, 268, 268, 276, 276, 283, 283, 310, 310, 326, 326, 346, 346, 372, 372, 412, 412, 424, 424, 427, 427, 444, 444, 452, 452, 477, 477, 506, 506, 525, 525, 544, 544, 554, 554, 611, 611, 628, 628], "q = (0, 1/2, 1/2)": [116, 116, 122, 122, 139, 139, 143, 143, 175, 175, 185, 185, 215, 215, 232, 232, 241, 241, 248, 248, 257, 257, 266, 266, 279, 279, 300, 300, 323, 323, 332, 332, 359, 359, 370, 370, 410, 410, 420, 420, 425, 425, 432, 432, 448, 448, 474, 474, 508, 508, 520, 520, 535, 535, 554, 554, 608, 608, 627, 627], "q = (1/2, 1/2, 1/2)": [125, 125, 128, 128, 144, 144, 147, 147, 163, 163, 171, 171, 191, 191, 208, 208, 226, 226, 234, 234, 261, 261, 267, 267, 293, 293, 303, 303, 315, 315, 347, 347, 358, 358, 371, 371, 397, 397, 406, 406, 448, 448, 455, 455, 473, 473, 483, 483, 504, 504, 517, 517, 525, 525, 549, 549, 611, 611, 629, 629]}, "dispersion_cm-1": {"(ζ, 0, 0)": {"ζ = 0": [0, 0, 0, 128, 157, 161, 170, 173, 178, 179, 185, 195, 200, 213, 221, 223, 223, 228, 234, 242, 253, 259, 261, 265, 276, 287, 287, 301, 312, 315, 335, 336, 351, 356, 361, 375, 386, 394, 418, 429, 440, 443, 449, 458, 462, 475, 475, 485, 493, 510, 510, 513, 533, 533, 546, 559, 593, 617, 626, 638], "ζ = 1/4*": [62, 64, 110, 136, 147, 148, 158, 160, 174, 174, 189, 195, 196, 198, 205, 221, 226, 233, 240, 248, 258, 264, 266, 270, 271, 293, 297, 306, 308, 315, 322, 330, 337, 355, 374, 386, 386, 399, 414, 429, 432, 436, 438, 449, 458, 468, 480, 496, 498, 509, 511, 520, 533, 536, 551, 561, 599, 611, 622, 634], "ζ = 1/2": [112, 115, 116, 118, 138, 141, 153, 157, 162, 172, 190, 192, 205, 208, 216, 224, 228, 236, 241, 253, 255, 256, 262, 266, 283, 290, 290, 304, 305, 307, 308, 318, 353, 363, 372, 378, 392, 412, 422, 422, 424, 425, 435, 442, 458, 473, 477, 493, 495, 508, 515, 529, 536, 539, 558, 559, 606, 610, 615, 630]}, "(0, ζ, 0)": {"ζ = 0": [0, 0, 0, 128, 157, 161, 170, 173, 178, 179, 185, 195, 200, 213, 221, 223, 223, 228, 234, 242, 253, 259, 261, 265, 276, 287, 287, 301, 312, 315, 335, 336, 351, 356, 361, 375, 386, 394, 418, 429, 440, 443, 449, 458, 462, 475, 475, 485, 493, 510, 510, 513, 533, 533, 546, 559, 593, 617, 626, 638], "ζ = 1/4*": [42, 49, 86, 117, 134, 159, 172, 175, 180, 184, 189, 198, 206, 210, 212, 220, 225, 232, 235, 239, 250, 255, 263, 268, 282, 286, 292, 305, 310, 323, 333, 340, 344, 354, 357, 382, 385, 386, 428, 428, 438, 443, 449, 455, 460, 462, 471, 495, 499, 509, 514, 515, 529, 536, 543, 553, 607, 619, 629, 638], "ζ = 1/2": [84, 84, 95, 95, 151, 151, 163, 163, 186, 186, 199, 199, 206, 206, 207, 207, 228, 228, 241, 241, 256, 256, 268, 268, 275, 275, 296, 296, 324, 324, 336, 336, 349, 349, 371, 371, 386, 386, 432, 432, 443, 443, 445, 445, 465, 465, 473, 473, 508, 508, 520, 520, 531, 531, 544, 544, 620, 620, 633, 633]}, "(0, 0, ζ)": {"ζ = 0": [0, 0, 0, 128, 157, 161, 170, 173, 178, 179, 185, 195, 200, 213, 221, 223, 223, 228, 234, 242, 253, 259, 261, 265, 276, 287, 287, 301, 312, 315, 335, 336, 351, 356, 361, 375, 386, 394, 418, 429, 440, 443, 449, 458, 462, 475, 475, 485, 493, 510, 510, 513, 533, 533, 546, 559, 593, 617, 626, 638], "ζ = 1/4*": [61, 67, 105, 139, 144, 150, 153, 162, 170, 184, 190, 192, 198, 202, 205, 217, 219, 236, 239, 243, 251, 254, 257, 267, 275, 300, 309, 311, 318, 322, 324, 335, 347, 356, 369, 382, 386, 403, 415, 429, 432, 444, 444, 450, 457, 468, 476, 478, 492, 501, 509, 516, 531, 538, 550, 558, 600, 609, 625, 629], "ζ = 1/2": [112, 116, 124, 128, 135, 139, 152, 165, 171, 173, 177, 182, 197, 203, 211, 220, 229, 236, 239, 244, 246, 251, 270, 278, 279, 283, 298, 306, 321, 324, 331, 333, 355, 366, 373, 379, 392, 413, 416, 422, 433, 437, 440, 442, 456, 459, 473, 480, 488, 489, 511, 519, 530, 544, 548, 562, 600, 609, 615, 626]}}, "density_of_states": {"bin_width_cm-1": 40, "percent_of_modes": [0, 1, 3, 9, 9, 10, 9, 8, 7, 6, 8, 8, 8, 7, 0, 7]}, "mean_frequency_cm-1": 341, "mean_frequency_by_element_cm-1": {"Ca": 221, "Mn": 292, "Rh": 247, "O": 405}, "debye_temperature_of_the_mean_frequency_K": 654, "widest_gap_cm-1": 28, "branch_groups": [{"branches": 56, "range_cm-1": [0, 565], "kinetic_energy_percent": {"O": 58, "Ca": 21, "Mn": 11, "Rh": 10}}, {"branches": 4, "range_cm-1": [593, 638], "kinetic_energy_percent": {"O": 94}}], "zero_point_energy_meV_per_atom": 63.4, "vibrational_free_energy_meV_per_atom": {"50 K": 63, "100 K": 62, "200 K": 55, "298 K": 40, "600 K": -43, "1000 K": -210}, "vibrational_entropy_J_per_K_mol_atoms": {"50 K": 0.6, "100 K": 3.4, "200 K": 11.2, "298 K": 18.3, "600 K": 33.6, "1000 K": 45.8}, "isochoric_heat_capacity_J_per_K_mol_atoms": {"50 K": 1.8, "100 K": 7.1, "200 K": 15.5, "298 K": 19.6, "600 K": 23.4, "1000 K": 24.4}, "isochoric_specific_heat_at_298_K_J_per_g_K": 0.588, "mean_on_site_force_constant_N_per_m": {"Ca": 133, "Mn": 310, "Rh": 464, "O": 173}, "rms_displacement_along_one_axis_at_298_K_Å": {"Ca": 0.078, "Mn": 0.056, "Rh": 0.052, "O": 0.079}, "rms_displacement_along_one_axis_at_0_K_Å": {"Ca": 0.047, "Mn": 0.035, "Rh": 0.029, "O": 0.056}, "rms_displacement_by_axis_at_298_K_Å": {"Ca": {"a": 0.079, "b": 0.079, "c": 0.077}, "Mn": {"a": 0.057, "b": 0.056, "c": 0.056}, "Rh": {"a": 0.054, "b": 0.05, "c": 0.052}, "O": {"a": 0.077, "b": 0.078, "c": 0.08}}}, "structure": {"cell": {"a": 5.289, "b": 7.548, "c": 5.442, "beta": 90.07}, "sites": [["Ca", "2e", 0.0191, 0.25, 0.5565], ["Ca", "2e", 0.4909, 0.25, 0.0518], ["Mn", "2a", 0, 0, 0], ["Rh", "2d", 0.5, 0, 0.5], ["O", "2e", 0.597, 0.25, 0.4726], ["O", "2e", 0.918, 0.25, 0.9768], ["O", "4f", 0.1964, 0.0462, 0.29], ["O", "4f", 0.2951, 0.0449, 0.8026]], "relaxed_in": "r²SCAN+U (U = 1.7 eV on Mn)", "starting_structure": "a calculated one from the Open Quantum Materials Database"}, "ground_state": {"method": "r²SCAN+U", "program": "dft", "energy_above_hull_meV_per_atom": 36, "magnetic_order": "ferrimagnetic"}, "notes_on_the_results": {"notes": ["The zone's boundary is listed only where a wave doubles the cell. The softest mode there has 33% of its kinetic energy on Rh, 28% on O, 25% on Ca and 14% on Mn, and moves the atoms mostly along a.", "It's calculated as a metal, without LO–TO splitting, so if the real crystal has a gap, the top of each band of modes may be too low.", "The remaining notes are on the crystal's structure and ground state.", "The crystal comes out as a metal with its U, which suits insulators: a U favours moments, and an order of charges or orbitals that would open a gap can be missed.", "The ground state leaves out spin–orbit coupling, which is strong on Rh, and can change or remove the moments, and with them the order and any gap."]}, "run_times": {"this_property": ["r²SCAN+U single point, 155 runs (spin-polarised): from 18 s (20 atoms, 192 k-points) to 3.1 min (40 atoms, 96 k-points) on 16 vCPUs, summing to 4.1 h.", "phonopy, phonon spectrum and thermal properties from given force constants (20 atoms): 3 s on 4 vCPUs (AMD EPYC).", "phonopy, phonon density of states from given force constants (20 atoms): 2 s on 4 vCPUs (AMD EPYC).", "phonopy, phonon dispersion from given force constants (20 atoms): 2 s on 4 vCPUs (AMD EPYC).", "Together these used 66 vCPU-hours."]}}